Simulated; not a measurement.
{"material": "amorphous SiO₂/largely crystalline HfO₂ with an oxide layer of 75% Dy and 25% Ge", "family": "dipole layers between amorphous silica and largely crystalline hafnia", "design": {"dopant": "Ge", "codopant": "Dy", "share": 75}, "added_cations_1e14_per_cm2": {"Dy": 5.44, "Ge": 1.81}, "method": "Learned potentials made this structure. NEP89 quenched the two films, and PET-MAD relaxed them, and then, with every mass set to 25 u, melted the middle of the stack at 5000 K, held it at 3200 K for 4.5 ps, cooled it to 1400 K in 9 ps and then to 100 K, and relaxed it. r²SCAN in our DFT code at 500 eV (PAW, Γ point, dipole correction) then relaxed it for up to 12 steps, towards 0.12 eV/Å. Atoms tagged 0 stayed where the potentials put them, and those tagged 2 moved as one body. The undoped stacks' and crystalline oxides' values were calculated beforehand in our DFT code, with the same PAW files. A threshold shift is the vacuum step of a blank, which is the same stack with a layer of HfO₂, less this stack's. The learned potential is poor for open 4f shells, so it melted Y in place of Dy, and only the DFT relaxation tells the two apart. There Dy is trivalent, with its 4f electrons held in the core, so their levels are left out of the gap.", "check_against_measurements": "This method missed its check: for six elements, differences between mean shifts were 0.32 V off, where 0.25 was allowed and predicting no change gives 0.44. That supports a large change's direction, and not its size. The other quantities are unchecked. Measured with Dy alone, in other stacks: about −0.25 V from a 1 nm cap, of which an unknown share reached the interface (Van Elshocht et al., Journal of Vacuum Science and Technology B 27, 209, 2009). No measured shift was compared for Ge.", "limits": "There is no silicon channel, gate metal or fixed charge, and the layer was put at the interface by hand. The potentials have no explicit long-range electrostatics. PET-MAD's energies favour large dipoles more than r²SCAN's do, so it probably exaggerates differences between layers. The slab's free faces can set its gap. The melt's height is fixed by an assumed volume for each oxide, which the added thickness mostly repeats.", "note": "This is one small glass. Its step scatters from glass to glass by 0.6 to 1.2 V, depending on the layer, so only the mean of many is a prediction. A state's shares are as our DFT code divides it among the atoms, and another division would give other shares.", "caution": "Some of these results are doubtful; see the notes after them.", "zero_of_the_shifts": "The blank only adds HfO₂ to HfO₂, which should shift nothing, yet its vacuum step lies 0.26 ± 0.05 V from that of the stack with no layer, for an unknown cause. So the zero of these shifts is unsure by about that much, and those from the blank were mostly more negative than the measured ones.", "threshold_shift_of_all_cells_V": {"mean": -0.312, "standard_error": 0.073, "cells": 125, "mean_from_the_stack_with_no_layer": -0.043}, "left_out_of_the_mean_because": "the gap was under 0.2 eV", "r2SCAN": {"vacuum_step_hafnia_less_silica_eV": -0.82, "slab_gap_eV": 0.042, "highest_filled_state_shares": {"O": 0.93, "Si": 0.0, "Hf": 0.03, "Dy": 0.01, "Ge": 0.03}, "lowest_empty_state_shares": {"O": 0.95, "Si": 0.01, "Hf": 0.02, "Dy": 0.01, "Ge": 0.02}, "threshold_shift_V": -1.085, "largest_force_left_eV_per_angstrom": 0.107, "dopants": {"Dy": {"effective_coordination_number": 4.86, "oxygen_bond_angstrom": 2.249, "share_of_its_oxygens_on_Si": 0.41, "share_of_its_oxygens_on_Hf": 0.69}, "Ge": {"effective_coordination_number": 2.98, "oxygen_bond_angstrom": 1.792, "share_of_its_oxygens_on_Si": 0.33, "share_of_its_oxygens_on_Hf": 0.67}}, "Si_O_Si_bridges": 41, "oxygens_on_one_Si": 14, "O_O_bonds": 0}, "structure_from_the_learned_potentials": {"cell_angstrom": [10.5, 10.5, 29.0], "elements": "O O O O O Si O Si O O O O Si O Si O Si O Si O O O O Si O Si Si Si O Si O O O Si O Si Si O Si Si O O Si O O Si O Si O O O O O O O Si Si O O O O Si O O O O O O Si O O Si O Hf O O O O Hf Hf O O Hf O O Hf O O Hf O Hf O O O O O Hf O Hf O O O O O O O Hf O O O Hf Hf Hf O O Hf O Hf Hf O O O Hf Hf Hf O O O O O O Hf Hf Hf O O Hf O O O O O O Hf O Dy O Dy O O O Ge Dy O O O O O Ge O Dy O Dy Dy O", "tags": "000101110101011001100000000101101110000000101101110011000101111110111101122221211211221121212222121122221221211221121212221111222112111211111212111111111111111111111", "positions_angstrom": [[1.98, 3.914, 7.904], [7.871, 2.614, 8.022], [5.545, 5.747, 6.526], [5.767, 8.676, 10.637], [4.013, 0.08, 5.946], [9.707, 3.819, 13.279], [3.713, 5.026, 10.465], [9.473, 5.413, 10.714], [9.98, 6.447, 5.144], [0.016, 2.773, 12.31], [4.756, 4.007, 8.293], [5.833, 0.676, 11.121], [0.583, 4.335, 8.633], [4.957, 5.642, 12.739], [3.097, 8.861, 11.747], [0.914, 9.46, 8.883], [7.845, 2.907, 6.407], [8.481, 4.224, 10.145], [1.953, 0.108, 9.496], [8.814, 4.104, 5.885], [8.344, 1.584, 5.571], [6.611, 7.559, 8.203], [1.002, 4.284, 5.49], [5.262, 9.753, 6.562], [1.362, 9.98, 6.369], [8.335, 0.04, 6.094], [10.143, 5.045, 5.984], [0.963, 9.926, 13.578], [5.351, 8.254, 5.938], [7.186, 6.283, 16.18], [10.371, 0.176, 12.563], [2.798, 0.661, 8.197], [8.903, 6.88, 10.375], [5.788, 9.735, 11.909], [2.061, 0.447, 14.128], [9.176, 7.733, 5.782], [5.084, 4.227, 6.724], [10.095, 8.07, 7.079], [2.203, 3.553, 6.316], [0.196, 9.522, 7.434], [6.27, 3.27, 6.156], [4.989, 9.603, 8.149], [5.075, 2.051, 11.446], [9.394, 0.018, 7.349], [8.978, 1.601, 10.526], [4.517, 3.782, 9.881], [2.123, 1.965, 6.011], [3.629, 5.88, 11.88], [7.717, 7.552, 15.367], [5.864, 3.415, 10.843], [6.756, 10.362, 6.433], [8.835, 9.25, 5.165], [3.482, 7.395, 11.295], [1.106, 2.529, 17.376], [10.26, 2.956, 8.806], [2.582, 0.539, 6.598], [6.294, 7.138, 6.655], [2.934, 9.806, 10.454], [7.734, 7.048, 5.974], [4.287, 9.593, 12.587], [2.292, 5.603, 12.724], [10.353, 1.397, 11.468], [7.714, 4.879, 15.583], [9.6, 5.236, 12.352], [1.076, 1.127, 10.407], [10.331, 5.324, 7.587], [7.736, 9.464, 9.317], [0.464, 5.136, 10.041], [8.775, 2.792, 9.4], [3.834, 2.343, 10.367], [3.7, 4.014, 5.907], [6.225, 8.882, 9.088], [5.681, 3.248, 15.458], [1.75, 7.393, 22.328], [5.248, 0.71, 23.856], [10.5, 1.024, 22.03], [5.247, 3.518, 23.794], [2.513, 7.441, 15.382], [8.751, 2.143, 22.323], [6.168, 0.901, 18.564], [0.102, 4.372, 14.532], [1.748, 0.711, 23.851], [3.64, 5.45, 19.698], [0.659, 4.966, 18.623], [5.251, 8.771, 23.802], [5.251, 7.394, 22.333], [5.548, 5.138, 20.014], [1.749, 10.123, 19.795], [3.501, 10.059, 23.428], [4.782, 9.418, 15.362], [0.002, 10.061, 23.426], [6.785, 0.884, 16.571], [3.499, 1.025, 22.036], [8.75, 5.958, 23.853], [5.245, 5.957, 23.856], [7.004, 8.802, 21.851], [10.234, 3.161, 19.393], [10.5, 6.277, 22.034], [1.116, 8.404, 16.609], [5.088, 7.742, 20.17], [1.748, 5.957, 23.849], [3.499, 6.278, 22.034], [1.746, 3.518, 23.789], [6.999, 6.278, 22.041], [1.438, 2.409, 20.203], [3.493, 3.547, 21.839], [10.497, 4.807, 23.418], [5.676, 2.146, 20.137], [10.499, 8.798, 21.848], [0.287, 8.884, 14.662], [7.745, 2.842, 16.194], [3.496, 4.807, 23.42], [5.248, 2.143, 22.327], [8.587, 2.351, 20.278], [2.23, 7.146, 20.166], [7.001, 10.06, 23.432], [7.455, 9.984, 19.223], [1.748, 2.142, 22.32], [7.003, 3.814, 19.819], [1.753, 8.769, 23.797], [8.748, 3.519, 23.792], [10.495, 3.548, 21.835], [0.68, 4.417, 16.552], [4.263, 4.035, 16.841], [9.617, 6.344, 18.588], [1.132, 10.41, 16.839], [6.998, 3.552, 21.841], [7.0, 1.028, 22.042], [8.751, 8.77, 23.805], [3.865, 1.972, 16.806], [8.808, 4.818, 19.721], [6.998, 4.808, 23.425], [4.288, 7.701, 16.444], [3.247, 8.875, 19.676], [3.51, 3.697, 18.745], [8.754, 0.712, 23.853], [6.828, 8.082, 19.233], [5.923, 8.427, 17.508], [8.722, 7.565, 20.084], [4.434, 10.496, 18.98], [9.325, 3.616, 17.299], [3.508, 8.801, 21.846], [2.599, 4.447, 15.943], [8.751, 7.397, 22.334], [6.703, 3.02, 17.969], [6.207, 4.203, 13.632], [3.944, 6.063, 17.881], [1.018, 6.569, 14.002], [6.859, 9.635, 13.073], [9.853, 1.108, 18.581], [7.706, 6.498, 17.785], [8.948, 8.737, 10.48], [2.746, 1.534, 18.693], [0.18, 6.43, 16.462], [4.884, 2.231, 13.036], [1.713, 8.754, 12.618], [2.866, 8.501, 17.699], [9.274, 1.418, 15.716], [10.475, 1.203, 16.935], [10.401, 8.256, 18.255], [10.052, 9.761, 19.784], [8.256, 3.247, 13.701], [4.025, 0.965, 14.867], [6.971, 9.526, 15.287], [5.543, 6.079, 15.967]]}, "structure_after_r2SCAN": {"cell_angstrom": [10.5, 10.5, 29.0], "elements": "O O O O O Si O Si O O O O Si O Si O Si O Si O O O O Si O Si Si Si O Si O O O Si O Si Si O Si Si O O Si O O Si O Si O O O O O O O Si Si O O O O Si O O O O O O Si O O Si O Hf O O O O Hf Hf O O Hf O O Hf O O Hf O Hf O O O O O Hf O Hf O O O O O O O Hf O O O Hf Hf Hf O O Hf O Hf Hf O O O Hf Hf Hf O O O O O O Hf Hf Hf O O Hf O O O O O O Hf O Dy O Dy O O O Ge Dy O O O O O Ge O Dy O Dy Dy O", "tags": "000101110101011001100000000101101110000000101101110011000101111110111101122221211211221121212222121122221221211221121212221111222112111211111212111111111111111111111", "positions_angstrom": [[1.98, 3.914, 7.904], [7.871, 2.614, 8.022], [5.545, 5.747, 6.526], [5.697, 8.572, 10.596], [4.013, 0.08, 5.946], [9.673, 3.854, 13.128], [3.559, 5.002, 10.371], [9.411, 5.45, 10.617], [9.98, 6.447, 5.144], [-0.026, 2.807, 12.173], [4.756, 4.007, 8.293], [5.658, 0.594, 10.96], [0.583, 4.335, 8.633], [4.805, 5.619, 12.611], [2.992, 8.844, 11.638], [0.914, 9.46, 8.883], [7.845, 2.907, 6.407], [8.423, 4.236, 10.102], [1.923, 0.131, 9.466], [8.814, 4.104, 5.885], [8.344, 1.584, 5.571], [6.611, 7.559, 8.203], [1.002, 4.284, 5.49], [5.262, 9.753, 6.562], [1.362, 9.98, 6.369], [8.335, 0.04, 6.094], [10.143, 5.045, 5.984], [0.769, 9.926, 13.312], [5.351, 8.254, 5.938], [7.145, 6.369, 15.875], [10.141, 0.178, 12.389], [2.798, 0.661, 8.197], [8.799, 6.887, 10.251], [5.683, 9.677, 11.808], [1.88, 0.476, 13.749], [9.176, 7.733, 5.782], [5.084, 4.227, 6.724], [10.095, 8.07, 7.079], [2.203, 3.553, 6.316], [0.196, 9.522, 7.434], [6.27, 3.27, 6.156], [4.989, 9.603, 8.149], [4.906, 1.95, 11.289], [9.394, 0.018, 7.349], [8.881, 1.611, 10.457], [4.38, 3.77, 9.823], [2.123, 1.965, 6.011], [3.465, 5.878, 11.765], [7.654, 7.553, 14.95], [5.716, 3.368, 10.819], [6.756, 10.362, 6.433], [8.835, 9.25, 5.165], [3.364, 7.385, 11.157], [1.345, 2.598, 16.843], [10.26, 2.956, 8.806], [2.582, 0.539, 6.598], [6.294, 7.138, 6.655], [2.945, 9.872, 10.41], [7.734, 7.048, 5.974], [4.194, 9.514, 12.526], [2.112, 5.6, 12.554], [10.26, 1.424, 11.352], [7.694, 4.908, 15.417], [9.512, 5.291, 12.257], [1.021, 1.139, 10.354], [10.331, 5.324, 7.587], [7.674, 9.498, 9.352], [0.422, 5.158, 10.023], [8.759, 2.814, 9.359], [3.69, 2.323, 10.247], [3.7, 4.014, 5.907], [6.194, 8.865, 9.074], [5.781, 3.437, 15.165], [1.646, 7.536, 21.851], [5.144, 0.853, 23.378], [10.396, 1.166, 21.552], [5.143, 3.66, 23.316], [2.464, 7.586, 14.988], [8.647, 2.286, 21.846], [6.265, 1.063, 18.232], [0.058, 4.418, 14.359], [1.644, 0.853, 23.373], [3.528, 5.689, 19.296], [0.663, 5.076, 18.305], [5.147, 8.913, 23.324], [5.147, 7.537, 21.855], [5.476, 5.35, 19.442], [1.742, 10.365, 19.334], [3.397, 10.202, 22.95], [4.752, 9.552, 15.086], [-0.102, 10.204, 22.948], [6.872, 0.998, 16.247], [3.395, 1.167, 21.558], [8.646, 6.1, 23.376], [5.141, 6.099, 23.378], [6.9, 8.945, 21.373], [10.15, 3.301, 19.05], [10.396, 6.419, 21.556], [1.103, 8.528, 16.275], [4.995, 7.863, 19.696], [1.644, 6.1, 23.371], [3.395, 6.42, 21.556], [1.642, 3.66, 23.311], [6.895, 6.421, 21.563], [1.409, 2.568, 19.76], [3.389, 3.69, 21.361], [10.393, 4.949, 22.94], [5.496, 2.355, 19.658], [10.395, 8.94, 21.37], [0.114, 8.916, 14.417], [7.849, 2.853, 15.823], [3.392, 4.95, 22.942], [5.144, 2.285, 21.849], [8.456, 2.428, 19.78], [2.118, 7.356, 19.688], [6.897, 10.203, 22.954], [7.507, 10.09, 18.809], [1.644, 2.285, 21.842], [6.916, 4.017, 19.37], [1.649, 8.911, 23.32], [8.644, 3.661, 23.314], [10.391, 3.691, 21.357], [0.829, 4.539, 16.276], [4.289, 4.352, 16.456], [9.636, 6.504, 18.221], [1.23, 10.517, 16.375], [6.894, 3.694, 21.363], [6.896, 1.171, 21.564], [8.647, 8.912, 23.328], [3.955, 2.239, 16.33], [8.75, 4.945, 19.268], [6.894, 4.95, 22.947], [4.214, 7.815, 16.055], [3.209, 9.092, 19.249], [3.45, 3.948, 18.284], [8.65, 0.854, 23.375], [6.805, 8.209, 18.851], [5.984, 8.508, 17.06], [8.667, 7.69, 19.671], [4.506, 10.634, 18.535], [9.479, 3.615, 16.936], [3.404, 8.943, 21.368], [2.661, 4.684, 15.5], [8.647, 7.539, 21.856], [6.782, 3.121, 17.584], [6.113, 4.077, 13.121], [3.768, 6.287, 17.466], [0.822, 6.645, 13.762], [6.817, 9.688, 12.903], [9.958, 1.288, 18.144], [7.714, 6.641, 17.432], [8.932, 8.727, 10.42], [2.922, 1.806, 18.411], [0.175, 6.527, 16.151], [4.743, 2.158, 12.883], [1.53, 8.747, 12.377], [2.88, 8.694, 17.282], [9.395, 1.502, 15.312], [10.619, 1.334, 16.512], [10.346, 8.438, 17.861], [10.017, 9.956, 19.373], [8.212, 3.272, 13.531], [3.791, 0.901, 14.542], [6.946, 9.576, 15.075], [5.508, 6.121, 15.745]]}, "notes_on_the_results": {"known_limit": "Where our DFT code holds a lanthanide's 4f shell in the core, it uses pslibrary's PAW files with an added f projector. That projector was set by agreement with VASP, so a repeat in VASP isn't wholly independent. "}, "run_times": ["melt and quench of 2 cells with the learned potential PET-MAD, 64 runs (165 atoms): 2,456 to 5,057 s each on 4 vCPUs (AMD EPYC, Intel Xeon).", "r²SCAN relaxation in our DFT code, 128 runs (165 atoms): 150 to 1,393 s each on 16 vCPUs (AMD EPYC, Intel Xeon).", "HSE06 single point in our DFT code, 3 runs (165 atoms): 461 to 1,679 s each on 16 vCPUs (AMD EPYC, Intel Xeon)."]}